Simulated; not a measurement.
{"formula": "Sr2MnGaO5", "space_group": "Fmmm", "property": "effective masses", "method": {"name": "r²SCAN+U without spin–orbit coupling or phonons, as the bare bands' conductivity masses, averaged over each edge's carriers at 300 K", "program": "The DFT code and BoltzTraP2 26.3.1", "known_error": "We have no test on magnets, whose masses depend strongly on the functional and the U."}, "notes": ["A carrier's mass is the harmonic mean over directions.", "The distance to the next band is the least at one k-point, among the states within 0.1 eV of the edge.", "The moments are held in their order, which a real crystal may have lost at 300 K. Another order, even of nearly the same energy, can halve or double a heavy mass.", "Values are capped at 50 mₑ. A heavier mass is only rough, and the interpolation's noise can make it far too light.", "These masses can depend strongly on the U, and with the same U two codes differed by a quarter in one of our tests. Real carriers in such a crystal may hop as small polarons, which are left out.", "Coordinates of k are in the reciprocal axes of the conventional cell.", "The remaining notes are on the crystal's structure and ground state.", "The crystal lies 21 meV per atom above another structure of this formula, a measured one (COD 1525541) in space group Ima2.", "In our tests on oxides, the gap in r²SCAN with a U missed measured ones by 0.5 eV on average, and was about as often too wide as too narrow.", "r²SCAN+U can choose the wrong magnetic order, or give one to a crystal that really has none."], "caution": "Some of these results are doubtful; see the notes after them.", "values": {"electron_mass_mₑ": 0.58, "electron_masses_by_direction_mₑ": {"along b": 0.39, "along a": 0.39, "along c": "over 50"}, "electron_density_of_states_mass_mₑ": 1.6, "effective_density_of_conduction_states_at_300_K_per_cm3": 4.9e+19, "conduction_bottom_at": "Γ", "distance_to_the_next_conduction_band_of_its_spin_eV": 1.95, "hole_mass_mₑ": 2.0, "hole_masses_by_direction_mₑ": {"along c": 1.2, "along b": 2.8, "along a": 3.2}, "hole_density_of_states_mass_mₑ": 3.5, "effective_density_of_valence_states_at_300_K_per_cm3": 1.6e+20, "valence_top_at": "zone-boundary point k = (0.5, 0.5, 0.5)", "distance_to_the_next_valence_band_of_its_spin_eV": 0.1}, "structure": {"cell": {"a": 7.605, "b": 7.694, "c": 16.49}, "sites": [["Sr", "16m", 0, 0.2384, 0.1385], ["Mn", "8d", 0.25, 0, 0.25], ["Ga", "8g", 0.3174, 0, 0], ["O", "8f", 0.25, 0.25, 0.25], ["O", "8h", 0, 0.3276, 0], ["O", "8i", 0, 0, 0.2547], ["O", "16n", 0.2301, 0, 0.1037]], "relaxed_in": "r²SCAN+U (U = 1.7 eV on Mn)", "starting_structure": "a calculated one from the Materials Project"}, "ground_state": {"method": "r²SCAN+U", "program": "dft", "energy_above_hull_meV_per_atom": 21, "magnetic_order": "antiferromagnetic"}, "notes_on_the_results": {"notes": ["Electrons, whose edge lies at Γ: 0.39 mₑ along b, 0.39 along a and 22000 along c, with a harmonic mean of 0.58. Their density-of-states mass, with all bands and valleys, is 1.56 mₑ. At the edge's own wavevector, the next band of its spin lies 1.99 eV higher. Among the states within 0.1 eV of the edge, that vertical distance falls to about 1.95 eV.", "The gap of these bands, 1.57 eV, is well under HSE06's, 2.95, but HSE06 can overstate the gaps of such compounds, so either may be the nearer.", "The remaining notes are on the crystal's structure and ground state.", "The crystal's relaxation began in space group C2/m with 18 atoms in the primitive cell, and ended within 0.03 Å of the higher symmetry of space group Fmmm."]}, "run_times": {"this_property": ["r²SCAN+U single point with band energies, 7 runs (18 atoms, 147 k-points, spin-polarised): from 13 s (bands at 1 k-point) to 60 s (bands at 320 k-points) on 16 vCPUs (AMD EPYC), summing to 4.5 min.", "BoltzTraP2, band interpolation and Boltzmann transport (18 atoms, 12 bands, 670 irreducible k-points): 31 s on 4 vCPUs (Intel Xeon).", "Together these used 74 vCPU-minutes."]}}